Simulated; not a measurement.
{"formula": "Na3LiTh2Se6", "space_group": "C2/m", "property": "electric field gradients and quadrupole couplings", "method": {"name": "r²SCAN+rVV10", "program": "dft", "known_error": "In our tests on 74 crystals, 83 quadrupole couplings of various elements lay typically 10% from the measured ones, and within 25% four times in five, though small ones can be far off."}, "notes": ["The gradients are for atoms at rest. Vzz is the tensor's principal value of largest size. A coupling is the size of eQVzz/h, for the isotope's tabulated quadrupole moment Q (Stone, IAEA, INDC(NDS)-0833, 2021). A site's number counts its element's sites in the structure's order.", "Spin–orbit coupling is left out, which can move the gradients at and beside Th. In our tests it moved some heavy elements' by next to nothing, and Bi's in Bi₂Se₃ by over half.", "We haven't compared a gradient at Th with measurement, so the known error doesn't cover it.", "The remaining notes are on the crystal's structure and ground state.", "The gap in r²SCAN+rVV10 is typically 20 to 30% too narrow, by our tests."], "caution": "Some of these results are doubtful; see the notes after them.", "structure": {"cell": {"a": 7.294, "b": 12.621, "c": 7.254, "beta": 109.54}, "sites": [["Na", "2a", 0, 0, 0], ["Na", "4g", 0, 0.3368, 0], ["Li", "2d", 0, 0.5, 0.5], ["Th", "4h", 0, 0.1671, 0.5], ["Se", "4i", 0.2407, 0, 0.7367], ["Se", "8j", 0.2478, 0.3311, 0.7362]], "relaxed_in": "r²SCAN+rVV10", "starting_structure": "a calculated one from the Alexandria database"}, "values": {"sites": {"Na1": {"Vzz_1e21_V_per_m2": -0.3, "asymmetry": 0.0, "Vzz_axis": "towards a neighbouring Se", "isotope": "23Na", "quadrupole_coupling_size_MHz": 0.747, "highest_NQR_line_MHz": 0.373}, "Na2": {"Vzz_1e21_V_per_m2": 0.142, "asymmetry": 0.89, "Vzz_axis": "towards a neighbouring Se", "isotope": "23Na", "quadrupole_coupling_size_MHz": 0.358, "highest_NQR_line_MHz": 0.201}, "Li": {"Vzz_1e21_V_per_m2": 0.014, "asymmetry": 0.14, "isotope": "7Li", "quadrupole_coupling_size_MHz": 0.014, "highest_NQR_line_MHz": 0.007}, "Th": {"Vzz_1e21_V_per_m2": 7.1, "asymmetry": 0.09, "isotope": "229Th", "quadrupole_coupling_size_MHz": 534, "highest_NQR_line_MHz": 160}, "Se1": {"Vzz_1e21_V_per_m2": -2.01, "asymmetry": 0.93}, "Se2": {"Vzz_1e21_V_per_m2": 2.27, "asymmetry": 0.85}}}, "ground_state": {"method": "r²SCAN+rVV10", "program": "dft", "energy_above_hull_meV_per_atom": 9, "magnetic_order": "none"}, "notes_on_the_results": {"notes": ["Where the asymmetry is near 1, Vzz's sign and axis say little."]}, "run_times": {"this_property": ["r²SCAN+rVV10 single point with electric field gradients (12 atoms, 5×5×5 k-mesh): 19 s on 16 vCPUs (Intel Xeon)."]}}